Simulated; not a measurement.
{"formula": "Ra2CrTaO6", "space_group": "Fm-3m", "property": "relaxed structure and formation energy", "method": {"name": "r²SCAN+U (U = 1 eV on Cr)", "program": "dft", "known_error": "On oxides and halides with a U in our tests, it missed measured formation enthalpies by 0.03 eV per atom and volumes by 1% on average."}, "notes": ["DFT took every step of the relaxation. No distortion of lower symmetry was looked for, except any that an order of spins or orbitals brings, so the crystal may be unstable against one.", "The values with spin–orbit coupling rest on a further run, with no atom moved and the spins started along c. All the others leave it out.", "The hull is built from a list of measured and predicted phases of these elements, in the same method. Most of those were relaxed by a learned potential and then loosely by DFT, which in a few left the potential's cell as it was.", "The energies of the metals with a U, and of O₂, F₂ and Cl₂, each have a shift that is fitted to measured formation enthalpies.", "The formation energy is relative to bcc Ra, Cr's fitted energy, bcc Ta and O₂'s fitted energy.", "Nearly all the compounds of Ra from which the hull is built are copies of like elements' compounds, so a missing competing phase is likelier than usual.", "Radium has no stable isotope, so this crystal is radioactive.", "Its gap is called direct or indirect in the zone of the magnetic cell, which is twice as large as the crystal's primitive cell and folds its bands.", "In our tests on oxides, the gap in r²SCAN with a U missed measured ones by 0.5 eV on average, and was about as often too wide as too narrow.", "r²SCAN+U can choose the wrong magnetic order, or give one to a crystal that really has none."], "caution": "Some of these results are doubtful; see the notes after them.", "values": {"formation_energy_eV_per_atom": -3.051, "energy_above_hull_meV_per_atom": 28, "band_gap_eV": 2.68, "gap_is_direct": false, "least_direct_gap_eV": 2.73, "density_g_per_cm3": 9.51, "volume_Å3_per_atom": 13.64, "magnetic_order": "antiferromagnetic", "kind_of_order_is_decided_in_this_method": true, "net_moment_μB_per_formula_unit": 0.0, "formation_energy_with_spin_orbit_eV_per_atom": -3.048, "band_gap_with_spin_orbit_eV": 2.67, "dimensions_of_bonding": 3, "is_polar": false, "nearest_neighbours_Å": {"Ta–O": 2.02, "Cr–O": 2.07, "Ra–O": 2.89}, "neighbours": {"Ra": "12 O at 2.89 Å [RaO₁₂ cuboctahedron]", "Cr": "6 O at 2.07 Å [CrO₆ octahedron]", "Ta": "6 O at 2.02 Å [TaO₆ octahedron]", "O": "1 Ta at 2.02 Å, 1 Cr at 2.07 Å (Ta–O–Cr 180°) and 4 Ra at 2.89 Å"}, "shortest_distances_of_other_pairs_Å": {"Ra–Cr": 3.54, "Ra–Ta": 3.54}, "lowest_mixture_of_other_formulas": [{"formula": "Ra5Ta4O15", "space_group": "P-3m1", "share_of_atoms": 0.4, "formation_energy_eV_per_atom": -3.315, "structure_is_by_analogy": true}, {"formula": "RaCr2O4", "space_group": "Pmmn", "share_of_atoms": 0.35, "formation_energy_eV_per_atom": -2.54, "structure_is_by_analogy": true}, {"formula": "Ra4Ta2O9", "space_group": "P6_3/m", "share_of_atoms": 0.25, "formation_energy_eV_per_atom": -3.226, "structure_is_by_analogy": true}], "energy_above_that_mixture_meV_per_atom": -29}, "structure": {"cell": {"a": 8.171}, "sites": [["Ra", "8c", 0.25, 0.25, 0.25], ["Cr", "4a", 0, 0, 0], ["Ta", "4b", 0.5, 0.5, 0.5], ["O", "24e", 0.2533, 0, 0]], "relaxed_in": "r²SCAN+U (U = 1 eV on Cr)", "before_relaxation": {"source": "a guess, made by putting other elements into a known structure and scaling its cell", "space_group": "Fm-3m", "cell": {"a": 8.202}, "sites": [["Ra", "8c", 0.25, 0.25, 0.25], ["Cr", "4a", 0, 0, 0], ["Ta", "4b", 0.5, 0.5, 0.5], ["O", "24e", 0.2509, 0, 0]]}}, "notes_on_the_results": {"notes": ["Through its 12 O, Ra shares faces with 6 Ra, 4 Cr and 4 Ta, and corners with 12 Ra. Through its 6 O, Cr shares faces with 8 Ra, and corners with 6 Ta. Through its 6 O, Ta shares faces with 8 Ra, and corners with 6 Cr.", "The crystal lies 28 meV per atom above another structure of this formula, one built by analogy with a form of Ba₂CrTaO₆, in space group P6_3/mmc. That structure has a formation energy of −3.079 eV per atom and 14.1 Å³ per atom, and is listed with 40 atoms in its primitive cell. On its own mesh of k-points, that structure's gap is 2.8 eV in r²SCAN+U (a full calculation may find another magnetic order, and a gap that differs by about 1 eV).", "In rougher runs, whose k-points may differ, another magnetic order lies only 0.8 meV per Cr above the one that is given, and has a gap in r²SCAN+U that is about 0.4 eV wider.", "Occupations of the d shells' natural orbitals, out of 1 for each spin, with U = 1 eV on Cr: Cr, majority 0.98 × 3, 0.29 × 2 and minority 0.22 × 2, 0.10 × 2, 0.09."]}, "run_times": {"relaxation_and_ground_state": ["r²SCAN+U single point, 8 runs: from 7 s (10 atoms, 4×4×4 k-mesh, light settings) to 38 s (20 atoms, 32 k-points, spin-polarised, light settings) on 4 vCPUs (Intel Xeon), summing to 3.4 min.", "r²SCAN+U single point (20 atoms, 216 k-points, spin-polarised): 30 s on 16 vCPUs (Intel Xeon).", "r²SCAN+U relaxation (10 atoms, 4×4×4 k-mesh, spin-polarised, 5 steps): 55 s on 4 vCPUs (Intel Xeon).", "r²SCAN+U single point with band energies, 3 runs (20 atoms, 216 k-points, spin-polarised): from 49 s (bands at 12 k-points) to 66 s (bands at 65 k-points) on 16 vCPUs (Intel Xeon), summing to 2.9 min.", "r²SCAN+U single point with band energies (20 atoms, 36 k-points, bands at 11 k-points, spin-polarised): 78 s on 4 vCPUs (Intel Xeon).", "r²SCAN+U+SOC single point with band energies (20 atoms, 36 k-points, bands at 11 k-points): 4.2 min on 16 vCPUs (Intel Xeon).", "Together these used 2.4 vCPU-hours."]}}